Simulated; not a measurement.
{"formula": "Ce3Al", "space_group": "P6_3/mmc", "property": "relaxed structure and ground state", "method": {"name": "r²SCAN+D3", "program": "dft", "in_general": "The crystal is relaxed with density functional theory in a plane-wave PAW code, using r²SCAN+D3, with spin. That is r²SCAN, a meta-GGA functional, with the D3(BJ) correction for dispersion forces. DFT starts from a learned potential's guess (PET-MAD or PET-OMat) where that lies near the starting structure, and from the starting structure too where the guess goes far. A few collinear magnetic orders are tried wherever a moment survives, and the relaxation keeps the starting symmetry unless such an order lowers it. All this is at 0 K, for perfectly ordered crystals, without zero-point energy, spin–orbit coupling or a Hubbard U. D3 adds an attraction between pairs of atoms, whose strength goes by their elements and their numbers of neighbours. It is used with Becke–Johnson damping and without its three-body term. D4 has one, but its pair terms differ too, since they depend on charges and have other fitted numbers. In the binding between layers, chains or molecules, that difference outweighed the triples in about half of 38 crystals that we compared. For some elements the pairs' strength can change abruptly with the number of neighbours, which put steps of up to 75 meV per atom in the energies of their measured crystals as we scaled the cells. Such steps turned up with Cr, Mn, Fe, Co, Ni, Ge, Mo, Tc, Ru, Pd, In, Sn, W, Re, Tl and Pb, though seldom with some of them."}, "notes": ["r²SCAN leaves the 4f electron of trivalent Ce at the Fermi level, which can make an insulator a metal. A partly filled 4f shell has several states in r²SCAN, and a calculation can end in one that is up to 0.1 eV per atom above the lowest."], "structure": {"cell": {"a": 6.697, "c": 5.265}, "sites": [["Ce", "6h", 0.817, 0.634, 0.25], ["Al", "2c", "1/3", "2/3", 0.25]], "relaxed_in": "r²SCAN+D3", "starting_structure": "a measured one from the Crystallography Open Database", "before_relaxation": {"space_group": "P6_3/mmc", "cell": {"a": 7.043, "c": 5.451}, "sites": [["Ce", "6h", 0.8238, 0.6476, 0.25], ["Al", "2c", "1/3", "2/3", 0.25]]}}, "values": {"volume_Å3_per_atom": 25.56, "density_g_per_cm3": 7.27, "formation_energy_eV_per_atom": -0.181, "band_gap_eV": 0.0, "magnetic_order": "antiferromagnetic", "net_spin_moment_μB_per_formula_unit": 0.0, "largest_atomic_spin_moment_μB": 0.73}, "measured": ["Measured at an unlisted temperature: a = 7.043 Å and c = 5.451 Å (Havinga, Journal of the Less-Common Metals 41, 241, 1975; COD 1540060). The relaxed volume is 12.7% smaller. In the measured cell, the relaxed fractional coordinates put every atom within 0.09 Å of its measured place."], "notes_on_the_results": {"notes": ["Relaxed Ce₃Al: space group P6_3/mmc, 8 atoms in the primitive cell, 25.56 Å³ per atom, 7.27 g/cm³", "Neighbours: Ce has 8 Ce (2 at 3.02, 4 at 3.38 and 2 at 3.68 Å) and 4 Al (2 at 3.16 and 2 at 3.35 Å) [anticuboctahedron]. Al has 12 Ce (6 at 3.16 and 6 at 3.35 Å) [anticuboctahedron].", "DFT ends in this structure both from the starting structure and from a learned potential's guess.", "Formation energy: −0.181 eV per atom, from fcc Ce (space group Fm-3m) and fcc Al (space group Fm-3m).", "Magnetism: undecided, since the lowest states are too close to rank with confidence. One has a net moment of 3.0 μB per formula unit, and the results here are for another, which is antiferromagnetic, with no net moment. Spins are parallel out to 3.02 Å, and opposed in half of the Ce–Ce pairs at 3.38 Å and in none at 3.68 Å. The spins form (001) layers 2.6 Å apart, two up and two down. The moments within atomic spheres, whose radii are about 0.4 of each atom's shortest bond and so grow with it, are Ce ±0.73 μB.", "This is the lowest state found from 15 collinear starts. On the structure relaxed from parallel spins, rougher runs with fewer k-points give the states these energies in meV per Ce, by the share of Ce–Ce pairs that are opposed: parallel, 0; this order (none at 3.06 Å, half at 3.37 Å and none at 3.64 Å), +0.2; none at 3.06 Å, half at 3.37 Å and 2/3 at 3.64 Å, +3.2; 1/3 at 3.06 Å, 1/4 at 3.37 Å and 1/3 at 3.64 Å, +7.6. With each relaxed and with the full k-points, this state lies 1.4 meV per Ce below parallel spins. The list leaves out further states, from +11.1 up.", "Band gap (r²SCAN+D3): none, so it is a metal. The density of states at the Fermi level, averaged over about 0.1 eV, is 1.81 per eV per atom."]}, "run_times": {"this_calculation": ["r²SCAN+D3 single point, 14 runs (8 atoms): from 13 s (189 k-points, light settings) to 6.0 min (189 k-points, spin-polarised, light settings) on 4 vCPUs, summing to 26 min.", "r²SCAN+D3 single point, 9 runs (spin-polarised): from 25 s (16 atoms, 108 k-points, light settings) to 10 min (32 atoms, 72 k-points, light settings) on 16 vCPUs, summing to 19 min.", "r²SCAN+D3 relaxation, 3 runs (spin-polarised): from 50 s (8 atoms, 252 k-points, 7 steps) to 96 s (16 atoms, 144 k-points, 6 steps) on 16 vCPUs (AMD EPYC), summing to 3.4 min.", "r²SCAN+D3 relaxation, 2 runs (8 atoms, 80 k-points, spin-polarised, 5 steps): 55 to 59 s each on 4 vCPUs (AMD EPYC).", "r²SCAN+D3 single point with band energies (16 atoms, 320 k-points, bands at 103 k-points, spin-polarised): 96 s on 16 vCPUs (AMD EPYC).", "s-dftd3, D3 dispersion energies at several volumes (8 atoms): 1 s on 4 vCPUs (Intel Xeon).", "Together these used 8.2 vCPU-hours."]}}